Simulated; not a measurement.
{"formula": "RaThSb2", "space_group": "R-3m", "property": "refractive index and optical absorption", "method": {"name": "r²SCAN with spin–orbit coupling, by independent particles, with the shift that would give HSE06's gap without the coupling, and without excitons, local fields or phonons", "program": "dft", "known_error": "In our tests it missed 15 measured gaps of compounds of Tl, Pb or Bi by 0.4 eV on average, mostly too low, and eight refractive indices were 4% too high."}, "notes": ["Each transition is smeared by 0.1 eV, which limits how well an onset is placed.", "The remaining notes are on the crystal's structure and ground state.", "Nearly all the compounds of Ra from which the hull is built are copies of like elements' compounds, so a missing competing phase is likelier than usual.", "With spin–orbit coupling a gap in r²SCAN+rVV10 is usually too narrow, so it needn't be nearer the real one than the gap without."], "caution": "The crystal's structure or ground state is in some doubt; see the notes after the results.", "structure": {"cell": {"a": 4.709, "c": 24.386}, "sites": [["Ra", "3a", 0, 0, 0], ["Th", "3b", 0, 0, 0.5], ["Sb", "6c", 0, 0, 0.2368]], "relaxed_in": "r²SCAN+rVV10", "starting_structure": "a guess, made by putting other elements into another crystal's structure, with its cell estimated from like compounds, by learned potentials and a fit to DFT's volumes"}, "values": {"refractive_index_at_long_wavelengths": 3.79, "electronic_permittivity": 14.4, "refractive_index_at_589_nm": 3.41, "refractive_index_at_589_nm_by_polarisation": {"across c": 3.5, "along c": 3.23}, "birefringence_at_long_wavelengths": 0.184, "birefringence_at_589_nm": 0.27, "abbe_number": null, "onset_of_direct_absorption_at_1_per_μm_eV": 0.56, "onset_above_band_gap_eV": 0.39, "onset_of_direct_absorption_at_10_per_μm_eV": 1.23, "direct_absorption_at_589_nm_per_μm": 33, "efficiency_of_an_ideal_solar_cell_0.5_μm_thick_by_direct_absorption_percent": 0.8}, "ground_state": {"method": "r²SCAN+rVV10", "program": "dft", "energy_above_hull_meV_per_atom": 0, "magnetic_order": "none"}, "notes_on_the_results": {"notes": ["Every transition is moved up by 0.12 eV, which without the coupling would make the least direct gap 0.86 eV, as in HSE06. The coupling narrows r²SCAN's least direct gap by 0.30 eV, to 0.44 eV, which the shift makes 0.56 eV. It narrows r²SCAN's band gap by 0.20 eV, and the same change turns the 0.37 eV in HSE06 into 0.17 eV.", "Up to 8 eV, the mean ε₂, smoothed by 0.1 eV, has peaks of 10 at 1.8 eV, 9.6 at 3.8 eV and 10 at 5.0 eV.", "Light of 589 nm lies above the direct gap, so the index there is the real part of a complex one, which we haven't tested and which can change fast with the wavelength. The mean index doesn't rise from 656 nm to 486, where it is 3.48 and 2.96, so it has no Abbe number.", "Sunlight (AM1.5G) offers 69.0 mA/cm² above the band gap of 0.17 eV, of which a film 500 nm thick on a mirror, with no reflection at its front, absorbs 63.5 by direct transitions. With only the radiative loss of a perfect absorber with that gap, a film's efficiency would be 0.8%.", "Without the coupling, by the same functional and shift, absorption would reach 1 per μm at 0.86 eV, which is 0.49 eV above its band gap of 0.37 eV; at 589 nm the absorption would be 34 per μm and the index 3.38; a film's efficiency would be 6.1%.", "The onsets share the error of HSE06's gap. In our tests on 27 semiconductors to which it gave under 1 eV, HSE06 missed the measured gap by 0.2 eV on average.", "The remaining notes are on the crystal's structure and ground state.", "In r²SCAN+rVV10, a gap as narrow as this crystal's is often half the real one, or less."]}, "run_times": {"this_property": ["r²SCAN single point, 2 runs (4 atoms): 5 s (64 k-points) and 8 s (256 k-points) on 4 vCPUs (AMD EPYC).", "r²SCAN single point with band energies, 2 runs (4 atoms, 196 k-points): 10 s (bands at 9 k-points) and 14 s (bands at 98 k-points) on 4 vCPUs.", "HSE06 single point with band energies (4 atoms, 108 k-points, bands at 2 k-points): 24 s on 16 vCPUs (AMD EPYC).", "r²SCAN+SOC single point with band energies (4 atoms, 108 k-points, with a search for the band edges over many further k-points): 37 s on 16 vCPUs (AMD EPYC).", "r²SCAN+SOC single point with independent-particle optics (4 atoms, 196 k-points, 12,544-point k-mesh for the optics, 88 empty bands): 17 min on 32 vCPUs (Intel Xeon).", "r²SCAN single point with independent-particle optics (4 atoms, 196 k-points, 12,544-point k-mesh for the optics, 44 empty bands): 88 s on 16 vCPUs (AMD EPYC).", "r²SCAN single point with independent-particle optics (4 atoms, 242 k-points, 44 empty bands, k·p interpolation between the k-points): 13 min on 4 vCPUs (AMD EPYC).", "Together these used 10 vCPU-hours."]}}